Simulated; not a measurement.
{"formula": "HfC", "space_group": "Fm-3m", "property": "relaxed structure and ground state", "method": {"name": "vdW-DF-cx", "program": "VASP 6.6.1", "in_general": "The crystal is relaxed with density functional theory in VASP, a plane-wave PAW code, using vdW-DF-cx, a nonlocal van der Waals functional, with spin. DFT starts from a learned potential's guess (PET-MAD or PET-OMat) where that lies near the starting structure, and from the starting structure too where the guess goes far. A few collinear magnetic orders are tried wherever a moment survives, and the relaxation keeps the starting symmetry unless such an order lowers it. All this is at 0 K, for perfectly ordered crystals, without zero-point energy, spin–orbit coupling or a Hubbard U. VASP gives the energies, forces and stresses, and our own optimiser moves the atoms and the cell, with the stress corrected for the finite cutoff."}, "values": {"volume_Å3_per_atom": 12.34, "density_g_per_cm3": 12.82, "formation_energy_eV_per_atom": -1.055, "band_gap_eV": 0.0, "magnetic_order": "none"}, "structure": {"cell": {"a": 4.621}, "sites": [["Hf", "4a", 0, 0, 0], ["C", "4b", 0.5, 0.5, 0.5]], "relaxed_in": "vdW-DF-cx", "starting_structure": "a calculated one from the Materials Project", "before_relaxation": {"space_group": "Fm-3m", "cell": {"a": 4.634}, "sites": [["Hf", "4a", 0, 0, 0], ["C", "4b", 0.5, 0.5, 0.5]]}}, "notes_on_the_results": {"notes": ["Relaxed HfC: space group Fm-3m, 2 atoms in the primitive cell, 12.34 Å³ per atom, 12.82 g/cm³", "Neighbours: Hf has 6 C at 2.31 Å and 12 Hf at 3.27 Å [HfC₆ octahedron]. C has 6 Hf at 2.31 Å.", "Formation energy: −1.055 eV per atom, from hcp Hf (space group P6_3/mmc) and graphite (space group P6_3/mmc).", "Magnetism: no moments. No lower state came from starting with parallel spins.", "Band gap (vdW-DF-cx): none, so it is a metal. Its electrons could fill whole bands, but these overlap the next by at least 1.47 eV. The density of states at the Fermi level, averaged over about 0.1 eV, is 0.14 per eV per atom."]}, "run_times": {"this_calculation": ["VASP, vdW-DF-cx single point, 3 runs (2 atoms, light settings): from 10 s (12×12×12 k-mesh) to 16 s (12×12×12 k-mesh, spin-polarised) on 16 vCPUs (Intel Xeon), summing to 37 s.", "The learned potential PET-OMat, finite-difference Hessian to precondition DFT's relaxation, 2 runs (2 atoms): 8 to 9 s each on 4 vCPUs (AMD EPYC).", "VASP, vdW-DF-cx relaxation, 2 runs (2 atoms, 3 steps): 29 s (12×12×12 k-mesh) and 43 s (16×16×16 k-mesh) on 16 vCPUs (Intel Xeon).", "VASP, vdW-DF-cx single point with band energies (2 atoms, 12×12×12 k-mesh, bands at 145 k-points): 26 s on 16 vCPUs (Intel Xeon).", "Together these used 37 vCPU-minutes."]}}